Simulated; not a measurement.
{"formula": "C6H6ClN5", "space_group": "P2_1", "property": "band gap under pressure", "method": {"name": "r²SCAN+rVV10, from cells of slightly less and more volume with the shape and atoms relaxed, at 0 K", "program": "dft", "known_error": "In our tests of r²SCAN on nine mostly stiff crystals without moments, the gap's dE/d ln V was on average 1.0 eV from the measured one and its dE/dP 7 meV per GPa, though a soft crystal's error per GPa can be many times that."}, "notes": ["Its molecules, chains or layers are only weakly bound to one another, so the modulus, and any slope per GPa, is rough.", "The remaining notes are on the crystal's structure and ground state.", "In a crystal of molecules, the gap in r²SCAN+rVV10 was typically 35 to 45% narrower than by G₀W₀ in our tests."], "caution": "Some of these results are doubtful; see the notes after them.", "structure": {"cell": {"a": 4.749, "b": 7.603, "c": 10.567, "beta": 90.74}, "sites": [["C", "2a", -0.0027, 0, 0.1811], ["C", "2a", 0.0682, 0.1639, 0.136], ["C", "2a", 0.0895, 0.7596, 0.3365], ["C", "2a", 0.1462, 0.9326, 0.2852], ["C", "2a", 0.3587, 0.0333, 0.3421], ["C", "2a", 0.4183, 0.1968, 0.2939], ["H", "2a", 0.0374, 0.723, 0.9448], ["H", "2a", 0.1703, 0.4277, 0.8663], ["H", "2a", 0.2676, 0.1545, 0.773], ["H", "2a", 0.3288, 0.3793, 0.1553], ["H", "2a", 0.4219, 0.7831, 0.6664], ["H", "2a", 0.4755, 0.9845, 0.4233], ["N", "2a", 0.0908, 0.0013, 0.6337], ["N", "2a", 0.1147, 0.1489, 0.7005], ["N", "2a", 0.1232, 0.5226, 0.4429], ["N", "2a", 0.2394, 0.6814, 0.4273], ["N", "2a", 0.274, 0.2564, 0.1927], ["Cl", "2a", 0.4534, 0.615, 0.0886]], "relaxed_in": "r²SCAN+rVV10", "starting_structure": "a measured one from the Crystallography Open Database"}, "values": {"gap_slope_with_pressure_meV_per_GPa": 31.6, "gap_slope_with_log_volume_eV": -0.53, "least_direct_gap_slope_with_log_volume_eV": -0.18, "hydrostatic_bulk_modulus_GPa": 16.8}, "ground_state": {"method": "r²SCAN+rVV10", "program": "dft", "energy_above_hull_meV_per_atom": 275, "band_gap_eV": 3.04, "magnetic_order": "none"}, "notes_on_the_results": {"notes": ["With 2% less and more volume (steps of 0.02 in ln V), and the shape and atoms relaxed, the pressure changes by +0.36 and −0.31 GPa, which is a bulk modulus of 16.8 GPa. Each 1% of volume changes a by 0.36%, b by 0.09% and c by 0.55%, and the angles too.", "The r²SCAN+rVV10 gap changes by +9 meV when squeezed and by −13 meV when stretched, so dE/d ln V is −0.53 eV and dE/dP is 31.6 meV per GPa.", "The least direct gap changes by +2 meV when squeezed and by −5 meV when stretched, so its dE/d ln V is −0.18 eV and its dE/dP is 10.6 meV per GPa. The two sides differ, so that slope is rough.", "A slope of under 1 eV in the volume is within the method's error, so even its sign is unsure."]}, "run_times": {"this_property": ["r²SCAN+rVV10 relaxation in a fixed cell, 9 runs (36 atoms, 96 k-points): from 13 s (1 step) to 63 s (8 steps) on 16 vCPUs, summing to 5.4 min.", "r²SCAN+rVV10 single point with band energies, 3 runs (36 atoms, 30 k-points, bands at 34 k-points): 8 to 13 s each on 16 vCPUs, summing to 31 s.", "Together these used 95 vCPU-minutes."]}}